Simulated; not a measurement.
{"formula": "RbK4AuP2", "space_group": "P6_3/mmc", "property": "orbital make-up of the electronic states", "method": {"name": "r²SCAN+rVV10, with Löwdin's projections of the states", "program": "our DFT code", "known_error": "In our tests on 61 crystals, our DFT code and VASP agreed within 0.05 eV on a centre and 1 point on a share nine times in ten, but another choice of orbitals often changes a share by 10 to 60% of itself, and typically moves a centre by 0.1 eV, or by 0.3 for an early metal's d and 0.7 for a metal's p."}, "notes": ["Our DFT code projects the states on free atoms' orbitals, made orthogonal by Löwdin's method, and our own script averages over energy, so counts and shares are approximate.", "A shell's centre is the mean energy of the middle 80% of its filled states, over all its element's atoms, and its marks are the means around their 10% and 90% points. Its count includes its share of the bonds, so a formally empty shell has one too.", "Energies are from the valence-band top, and states are counted down to −12 eV, or −17 for Rb 4p, K 3p and P 3p. A shell may have gaps between its marks, so its centre is a mean and needn't be a level. Weight in a distant band can pull a mark far out, and the centre too.", "The shares of the highest filled and the lowest empty state are means over any states that are degenerate with them. Those within 0.3 eV can differ, since a flatter band nearby can outweigh that state.", "These states are calculated without spin–orbit coupling, which would split Au 5d and Rb 4p."], "caution": "Some of these results are doubtful; see the notes after them.", "structure": {"cell": {"a": 5.661, "c": 18.643}, "sites": [["Rb", "2c", "1/3", "2/3", 0.25], ["K", "4e", 0, 0, 0.1443], ["K", "4f", "1/3", "2/3", 0.0485], ["Au", "2d", "1/3", "2/3", 0.75], ["P", "4f", "1/3", "2/3", 0.6217]], "relaxed_in": "r²SCAN+rVV10", "starting_structure": "a calculated one, made by putting other elements into a structure from the Materials Project or the Crystallography Open Database and relaxing it with the learned potential PET-OMat"}, "values": {"filled_shells": {"Rb 4p": {"electrons_per_atom": 6.0, "centre_eV": -12.53, "lower_mark_eV": -12.6, "upper_mark_eV": -12.5}, "K 3p": {"electrons_per_atom": 6.0, "centre_eV": -14.93, "lower_mark_eV": -15.1, "upper_mark_eV": -14.8}, "Au 5d": {"electrons_per_atom": 9.7, "centre_eV": -4.08, "lower_mark_eV": -4.5, "upper_mark_eV": -3.3}, "P 3p": {"electrons_per_atom": 4.6, "centre_eV": -1.06, "lower_mark_eV": -3.5, "upper_mark_eV": -0.1}}, "shares_within_0.3_eV_of_the_valence_band_top_percent": {"P 3p": 81, "Au 5d": 9, "the rest": 10}, "shares_within_0.3_eV_of_the_conduction_band_bottom_percent": {"P 3p": 8, "Au 5d": 4, "the rest": 89}, "shares_of_the_highest_filled_state_percent": {"P 3p": 85, "Au 5d": 9, "the rest": 6}, "shares_of_the_lowest_empty_state_percent": {"Au 5d": 4, "P 3p": 1, "the rest": 95}}, "ground_state": {"method": "r²SCAN+rVV10", "program": "our DFT code", "energy_above_hull_meV_per_atom": 0, "magnetic_order": "none"}, "notes_on_the_results": {"notes": ["The highest energy at which Rb 4p holds most of the states is −12.46 eV, and the next band begins 2.80 eV above that. The highest energy at which K 3p holds most of the states is −14.76 eV, and the next band begins 2.15 eV above that.", "The rest of the states lies in shells that aren't named, such as most elements' outer s, or in no orbital, as between the atoms. At the conduction-band bottom it is so large that the named shells are a poor description. Most metals' empty p shells aren't projected on, so their neighbours' counts and shares take in part of that weight.", "The remaining notes are on the crystal's structure and ground state.", "At its size, the gap in r²SCAN+rVV10 is typically 20 to 40% too narrow, by our tests, and can be under half the real one."]}, "run_times": {"this_property": ["Our DFT code, r²SCAN+rVV10 single point with density of states (16 atoms, 108 k-points, 432-point k-mesh for the density of states): 52 s on 16 vCPUs (Intel Xeon)."]}}